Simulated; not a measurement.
{"formula": "Ba2PdCuAl6", "space_group": "R-3m", "property": "orbital make-up of the electronic states", "method": {"name": "r²SCAN, with Löwdin's projections of the states", "program": "our DFT code", "known_error": "In our tests on 61 crystals, our DFT code and VASP agreed within 0.05 eV on a centre and 1 point on a share nine times in ten, but another choice of orbitals often changes a share by 10 to 60% of itself, and typically moves a centre by 0.1 eV, or by 0.3 for an early metal's d and 0.7 for a metal's p."}, "notes": ["Our DFT code projects the states on free atoms' orbitals, made orthogonal by Löwdin's method, and our own script averages over energy, so counts and shares are approximate.", "A shell's centre is the mean energy of the middle 80% of its filled states, over all its element's atoms, and its marks are the means around their 10% and 90% points. Its count includes its share of the bonds, so a formally empty shell has one too.", "Energies are from the Fermi level, and states are counted down to −12 eV, or −17 for Ba 5p and Al 3p. A shell may have gaps between its marks, so its centre is a mean and needn't be a level. Weight in a distant band can pull a mark far out, and the centre too.", "Densities of states are of both spins, and are converged to about 5%, except beside narrow peaks and in dips. Those at the Fermi level are averaged over about 0.1 eV, so beside a steep edge they take in its tail.", "The rest of the states lies in shells that aren't named, such as most elements' outer s, or in no orbital, as between the atoms. Most metals' empty p shells aren't projected on, so their neighbours' counts and shares take in part of that weight.", "The empty d shell of Ba is projected on for the shares, and not for the counts.", "The d shell of Ba is wide enough to take in part of the neighbours' states, so its weight at the Fermi level can be too high.", "These states are calculated without spin–orbit coupling, which would split Ba 5p."], "structure": {"cell": {"a": 6.631, "c": 17.929}, "sites": [["Ba", "6c", 0, 0, 0.2023], ["Pd", "3a", 0, 0, 0], ["Cu", "3b", 0, 0, 0.5], ["Al", "18h", 0.1314, 0.8686, 0.6179]], "relaxed_in": "r²SCAN", "starting_structure": "a calculated one from the Alexandria database"}, "values": {"filled_shells": {"Ba 5p": {"electrons_per_atom": 5.9, "centre_eV": -13.95, "lower_mark_eV": -14.2, "upper_mark_eV": -13.3}, "Pd 4d": {"electrons_per_atom": 9.4, "centre_eV": -4.54, "lower_mark_eV": -5.6, "upper_mark_eV": -3.1}, "Cu 3d": {"electrons_per_atom": 9.7, "centre_eV": -3.5, "lower_mark_eV": -4.1, "upper_mark_eV": -2.9}, "Al 3p": {"electrons_per_atom": 2.4, "centre_eV": -3.0, "lower_mark_eV": -7.2, "upper_mark_eV": -0.7}}, "states_at_the_fermi_level_per_eV_per_atom": 0.26, "mean_states_per_eV_per_atom_in_ranges_from_the_fermi_level": {"−1.5 to 0 eV": 0.44, "−0.3 to 0 eV": 0.26, "0 to 0.3 eV": 0.3, "0 to 1.5 eV": 0.41}, "shares_at_the_fermi_level_percent": {"Al 3p": 49, "Ba 5d": 25, "Cu 3d": 4, "Pd 4d": 3, "the rest": 19}, "states_at_the_fermi_level_per_eV_per_atom_of_its_element": {"Ba 5d": 0.32, "Pd 4d": 0.09, "Cu 3d": 0.094, "Al 3p": 0.21}}, "ground_state": {"method": "r²SCAN", "program": "our DFT code", "energy_above_hull_meV_per_atom": 63, "magnetic_order": "none"}, "notes_on_the_results": {"notes": ["Within 1.5 eV of the Fermi level the density of states, per eV and atom and averaged over about 0.1 eV, is highest (0.70) at +1.25 eV. Within 1.5 eV of the Fermi level it is lowest (0.25) at −0.05 eV."]}, "run_times": {"this_property": ["Our DFT code, r²SCAN single point with density of states, 2 runs (10 atoms, 7×7×7 k-mesh, 12×12×12 k-mesh for the density of states): 19 to 21 s each on 16 vCPUs (AMD EPYC).", "Of these, the runs added for the analysis of the shells (methods run: r²SCAN) used 5.1 vCPU-minutes.", "Of these, the runs added for the analysis of the Fermi level (methods run: r²SCAN) used 5.6 vCPU-minutes.", "A calculation may also rest on runs that weren't added for it."]}}